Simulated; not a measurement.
{"formula": "LiCaMnF6", "space_group": "C2/c", "property": "relaxed structure and formation energy", "method": {"name": "r²SCAN+U (U = 1.7 eV on Mn)", "program": "dft", "known_error": "On oxides and halides with a U in our tests, it missed measured formation enthalpies by 0.03 eV per atom and volumes by 1% on average. Its competing phases and elements may have used any of our builds. Put on one zero, their energies agreed within 0.13 meV per atom in nine of ten, but about one magnetic run in fifty ended in another state."}, "notes": ["A learned potential took the relaxation's first steps, and DFT finished it. No distortion of lower symmetry was looked for, except any that an order of spins or orbitals brings, so the crystal may be unstable against one.", "The hull is built from a list of measured and predicted phases of these elements, in the same method. Most of those were relaxed by a learned potential and then loosely by DFT, which in a few left the potential's cell as it was.", "The energies of the metals with a U, and of O₂, F₂ and Cl₂, each have a shift that is fitted to measured formation enthalpies.", "In our tests on fluorides of Cr and Co, the method favoured the metal's higher valence by about 0.2 eV per metal atom, which bears on the energy above the hull.", "A label such as F1 counts that element's sites, in the structure's order.", "The formation energy is relative to bcc Li, fcc Ca, Mn's fitted energy and F₂'s fitted energy.", "Our list of phases has no other structure of this formula, so none was compared.", "In our tests on five chlorides and bromides, the gap in r²SCAN with a U was up to 1.5 eV too narrow. We have tested no fluoride, whose gap may be several eV too narrow.", "r²SCAN+U can choose the wrong magnetic order, or give one to a crystal that really has none.", "With a U, an order of the d orbitals can distort a crystal far more than it really does."], "caution": "Some of these results are doubtful; see the notes after them.", "values": {"formation_energy_eV_per_atom": -3.361, "energy_above_hull_meV_per_atom": 23, "band_gap_eV": 1.67, "gap_is_direct": false, "least_direct_gap_eV": 1.7, "density_g_per_cm3": 3.23, "volume_Å3_per_atom": 12.35, "magnetic_order": "ferromagnetic", "kind_of_order_is_decided_in_this_method": false, "net_moment_μB_per_formula_unit": 4.0, "dimensions_of_bonding": 3, "is_polar": false, "nearest_neighbours_Å": {"Mn–F": 1.83, "Li–F": 1.95, "Ca–F": 2.25}, "neighbours": {"Li": "6 F (2 at 1.95, 2 at 1.96 and 2 at 2.13 Å) [LiF₆ octahedron, angles 79 to 95°]", "Ca": "6 F (2 at 2.25, 2 at 2.26 and 2 at 2.32 Å) [CaF₆ octahedron, angles 87 to 93°]", "Mn": "6 F (2 at 1.83, 2 at 1.98 and 2 at 1.99 Å) [MnF₆ octahedron, angles 83 to 92°]", "F1": "1 Li at 1.96 Å, 1 Mn at 1.99 Å and 1 Ca at 2.25 Å", "F2": "1 Li at 1.95 Å, 1 Mn at 1.98 Å and 1 Ca at 2.26 Å", "F3": "1 Mn at 1.83 Å, 1 Li at 2.13 Å and 1 Ca at 2.32 Å"}, "shortest_distances_of_other_pairs_Å": {"Li–Mn": 2.93, "Li–Ca": 3.72, "Ca–Mn": 3.79}, "lowest_mixture_of_other_formulas": [{"formula": "LiMnF4", "space_group": "P2_1/c", "share_of_atoms": 0.667, "formation_energy_eV_per_atom": -2.945, "structure_is_by_analogy": true}, {"formula": "CaF2", "space_group": "Fm-3m", "share_of_atoms": 0.333, "formation_energy_eV_per_atom": -4.259, "structure_is_from": "the Materials Project"}], "energy_above_that_mixture_meV_per_atom": 23}, "structure": {"cell": {"a": 4.999, "b": 9.074, "c": 9.804, "beta": 91.43}, "sites": [["Li", "4e", 0, 0.3482, 0.25], ["Ca", "4a", 0, 0, 0], ["Mn", "4e", 0, 0.6714, 0.25], ["F", "8f", 0.1486, 0.4926, 0.6396], ["F", "8f", 0.1745, 0.1765, 0.6377], ["F", "8f", 0.1961, 0.177, 0.1416]], "relaxed_in": "r²SCAN+U (U = 1.7 eV on Mn)", "before_relaxation": {"source": "a calculated one from the Open Quantum Materials Database", "space_group": "P-31c", "cell": {"a": 4.966, "c": 9.449}, "sites": [["Li", "2c", "1/3", "2/3", 0.25], ["Ca", "2b", 0, 0, 0], ["Mn", "2d", "2/3", "1/3", 0.25], ["F", "12i", 0.0023, 0.3617, 0.6354]]}}, "notes_on_the_results": {"notes": ["The lowest orders that were compared lie within 1 meV per magnetic atom of each other, so in this method the crystal would order only below about 10 K, if at all, unless other pairs of spins couple more strongly.", "The crystal's relaxation began in space group P-31c with 18 atoms in the primitive cell, and didn't keep that symmetry.", "Through its 6 F, Li shares edges with 3 Mn, and corners with 6 Ca. Through its 6 F, Ca shares corners with 6 Li and 6 Mn. Through its 6 F, Mn shares edges with 3 Li, and corners with 6 Ca.", "The magnetic order is undecided, since the lowest states are too close to rank with confidence.", "The gap depends on the order: in r²SCAN+U and on the same k-points, another state, with opposed spins and no net moment, has a gap that is 0.09 eV wider.", "Occupations of the d shells' natural orbitals, out of 1 for each spin, with U = 1.7 eV on Mn: Mn, majority 1.00, 0.99 × 3, 0.33 and minority 0.21, 0.14, 0.07 × 2, 0.05.", "The electrons with a U may settle in several states, and this is the lowest that a search found in this cell. The orbitals with a U have less symmetry than the starting structure, and the atoms were free to follow.", "The band gap is indirect, from Γ to the zone-boundary point k = (0.5, 0.5, 0). Both edges of the gap belong to the majority spin. The least direct gap within one spin lies at Γ. Here k is in the reciprocal axes of the conventional cell."]}, "run_times": {"relaxation_and_ground_state": ["The learned potential PET-OMat, first guess at the structure, which DFT may not use (18 atoms): 7 s on 4 vCPUs (AMD EPYC).", "r²SCAN+U single point (18 atoms, 48 k-points, spin-polarised): 23 s on 4 vCPUs (Intel Xeon).", "r²SCAN+U search for the lowest filling of the orbitals, 3 runs (18 atoms, 12 k-points, spin-polarised, light settings): 9 s to 2.4 min each on 4 vCPUs (Intel Xeon), summing to 3.2 min.", "r²SCAN+U single point, 14 runs (18 atoms, spin-polarised): from 9 s (24 k-points, light settings) to 21 s (48 k-points) on 4 vCPUs, summing to 3.2 min.", "r²SCAN+U single point, 10 runs (spin-polarised): from 7 s (36 atoms, 15 k-points, light settings) to 25 s (18 atoms, 160 k-points) on 16 vCPUs (Intel Xeon), summing to 2.4 min.", "r²SCAN+U relaxation, 2 runs (18 atoms, spin-polarised): 12 s (42 k-points, 7 steps) and 30 s (108 k-points, 9 steps) on 16 vCPUs (Intel Xeon).", "r²SCAN+U single point with band energies, 2 runs (18 atoms, 160 k-points, spin-polarised): 15 s (bands at 12 k-points) and 29 s (bands at 104 k-points) on 16 vCPUs (Intel Xeon).", "Together these used 89 vCPU-minutes."]}}